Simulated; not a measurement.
{"formula": "FrLaHgS3", "space_group": "Cmcm", "property": "electric field gradients and quadrupole couplings", "method": {"name": "r²SCAN+rVV10", "program": "dft", "known_error": "These runs use's own PAW data, which differ from the ground state's."}, "notes": ["The gradients are for atoms at rest. Vzz is the tensor's principal value of largest size. A coupling is the size of eQVzz/h, for the isotope's tabulated quadrupole moment Q (Stone, IAEA, INDC(NDS)-0833, 2021). A site's number counts its element's sites in the structure's order.", "Spin–orbit coupling is left out, which can move the gradients at and beside Hg. In our tests it moved some heavy elements' by next to nothing, and Bi's in Bi₂Se₃ by over half.", "We haven't compared a gradient at Fr and Hg with measurement, so the known error doesn't cover it.", "The remaining notes are on the crystal's structure and ground state.", "Nearly all the compounds of Fr from which the hull is built are copies of like elements' compounds, so a missing competing phase is likelier than usual.", "The gap in r²SCAN+rVV10 is typically 20 to 30% too narrow, by our tests."], "caution": "Some of these results are doubtful; see the notes after them.", "values": {"sites": {"Fr": {"Vzz_1e21_V_per_m2": 12.0, "asymmetry": 0.07}, "La": {"Vzz_1e21_V_per_m2": -4.41, "asymmetry": 0.69, "isotope": "139La", "quadrupole_coupling_size_MHz": 22.0, "highest_NQR_line_MHz": 4.47}, "Hg": {"Vzz_1e21_V_per_m2": -26.7, "asymmetry": 0.08, "Vzz_axis": "along c", "isotope": "201Hg", "quadrupole_coupling_size_MHz": 250, "highest_NQR_line_MHz": 125}, "S1": {"Vzz_1e21_V_per_m2": -7.53, "asymmetry": 0.86, "isotope": "33S", "quadrupole_coupling_size_MHz": 12.6, "highest_NQR_line_MHz": 7.05}, "S2": {"Vzz_1e21_V_per_m2": 13.1, "asymmetry": 0.0, "isotope": "33S", "quadrupole_coupling_size_MHz": 21.9, "highest_NQR_line_MHz": 11.0}}}, "structure": {"cell": {"a": 4.316, "b": 15.511, "c": 11.094}, "sites": [["Fr", "4c", 0, 0.2628, 0.25], ["La", "4a", 0, 0, 0], ["Hg", "4c", 0, 0.5501, 0.25], ["S", "4c", 0, 0.9459, 0.25], ["S", "8f", 0, 0.3788, 0.5496]], "relaxed_in": "r²SCAN+rVV10", "starting_structure": "a guess, made by putting other elements into a structure that a learned potential had relaxed, and scaling its cell"}, "ground_state": {"method": "r²SCAN+rVV10", "program": "dft", "energy_above_hull_meV_per_atom": 0, "magnetic_order": "none"}, "notes_on_the_results": {"notes": ["Where the asymmetry is near 1, Vzz's sign and axis say little."]}, "run_times": {"this_property": ["r²SCAN+rVV10 single point with electric field gradients (12 atoms, 120 k-points): 35 s on 4 vCPUs (Intel Xeon)."]}}